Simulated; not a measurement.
{"formula": "NiAlCr4S8", "space_group": "F-43m", "property": "magnetic ordering temperature, exchange couplings and magnons", "method": {"name": "r²SCAN linear response, with a classical Monte Carlo", "program": "The DFT code and UppASD 6.0.2"}, "notes": ["These values belong to the calculated collinear order, which may well not be the real one, and another order would have others.", "The spins are turned slightly, with all the electrons free to relax, and the energy is mapped on E = −Σ J e·e over pairs of unit vectors, so a positive J favours parallel spins.", "The model leaves out anisotropy, which can hold a collinear order against a small gain.", "The Curie–Weiss temperature is much rougher than an ordering temperature, and can have the wrong sign where couplings compete.", "A coupling's neighbours are the number of such pairs that an atom of its first site has, on average.", "The remaining notes are on the crystal's structure and ground state.", "r²SCAN's large moments can open a gap in a chalcogenide or pnictide of Fe, Co or Ni that is really a metal, as FeSe is, though a real gap may also be over twice as wide.", "r²SCAN can choose the wrong magnetic order, or give one to a crystal that really has none."], "caution": "Some of these results are doubtful; see the notes after them.", "structure": {"cell": {"a": 9.886}, "sites": [["Ni", "4a", 0, 0, 0], ["Al", "4c", 0.25, 0.25, 0.25], ["Cr", "16e", 0.6303, 0.6303, 0.6303], ["S", "16e", 0.3828, 0.3828, 0.3828], ["S", "16e", 0.8699, 0.8699, 0.8699]], "relaxed_in": "r²SCAN", "starting_structure": "a guess, made by putting other elements into another crystal's structure, and relaxing or resizing it with learned potentials"}, "values": {"neel_temperature_K": null, "mean_field_temperature_K": null, "curie_weiss_temperature_K": -92, "model_keeps_the_order": false, "magnon_bandwidth_meV": null, "mean_spins_with_what_they_induce_μB": {"Ni": 0.99, "Cr": 2.94}, "chief_couplings": [{"pair": "Cr–Cr", "distance_Å": 3.35, "neighbours": 2, "spins": "opposed", "J_meV": -8.6}, {"pair": "Cr–Cr", "distance_Å": 3.35, "neighbours": 1, "spins": "parallel", "J_meV": 6.5}, {"pair": "Cr–Cr", "distance_Å": 3.64, "neighbours": 3, "spins": "parallel", "J_meV": 4.0}, {"pair": "Cr–Cr", "distance_Å": 6.06, "neighbours": 4, "spins": "opposed", "J_meV": 0.3}, {"pair": "Cr–Cr", "distance_Å": 6.06, "neighbours": 4, "spins": "opposed", "J_meV": -0.16}, {"pair": "Cr–Cr", "distance_Å": 6.06, "neighbours": 4, "spins": "parallel", "J_meV": 0.15}, {"pair": "Cr–Cr", "distance_Å": 6.99, "neighbours": 8, "spins": "half opposed", "J_meV": -1.2}, {"pair": "Cr–Cr", "distance_Å": 6.99, "neighbours": 4, "spins": "opposed", "J_meV": -0.5}, {"pair": "Cr–Cr", "distance_Å": 7.75, "neighbours": 2, "spins": "parallel", "J_meV": 0.8}, {"pair": "Cr–Cr", "distance_Å": 7.75, "neighbours": 4, "spins": "parallel", "J_meV": 0.1}, {"pair": "Ni–Cr", "distance_Å": 4.08, "neighbours": 8, "spins": "opposed", "J_meV": -14.7}, {"pair": "Ni–Cr", "distance_Å": 4.08, "neighbours": 4, "spins": "parallel", "J_meV": 4.7}, {"pair": "Ni–Cr", "distance_Å": 6.49, "neighbours": 4, "spins": "parallel", "J_meV": -0.9}, {"pair": "Ni–Cr", "distance_Å": 6.49, "neighbours": 8, "spins": "opposed", "J_meV": -0.1}]}, "ground_state": {"method": "r²SCAN", "program": "dft", "energy_above_hull_meV_per_atom": 0, "magnetic_order": "antiferromagnetic"}, "notes_on_the_results": {"notes": ["In this calculation it is an insulator.", "All of one atom's couplings add up to: Ni +135, Cr +72.5 meV. In such a sum each counts as positive where it favours this order. The model fades them out between 7 and 14 Å, and each sum is of the faded ones, though the chief couplings are given whole. Pairs that the crystal's symmetry relates have different couplings in this order, which no Heisenberg model on a rigid lattice would give. One cause may be that the order strains the cell, so that the pairs' lengths differ from those listed by up to 0.11 Å. The couplings are therefore averaged for all but the magnons, and then add up to: Ni +34.8, Cr +29.3 meV. In the model, parallel spins lie 39 meV per spin above this order, with the structure held.", "Cooled in UppASD, the model ends in a spiral or canted state, 2.8 meV per spin below this order. That gain is 15.5% of the cooled state's energy. In that state the Ni–Cr pairs at 4.08 Å that are parallel in this order have a mean cosine of −0.92, and the Cr–Cr pairs at 6.99 Å that are opposed in this order have a mean cosine of +0.62.", "In a classical Monte Carlo (UppASD) the cooled state orders at 109 K, against 183 K in mean field. Since that state isn't the collinear order that was calculated, neither of its temperatures is given as a value. Couplings from small turns may not hold so far from the calculated order, so they suggest only that turning some spins would lower it.", "The response is on a k-mesh of 64 points, with a smearing of 0.05 eV.", "With the same couplings, quantum spins that all had one S would have mean-field and Curie–Weiss temperatures (S + 1)/S times as large as these classical ones. But the model's moments differ in size, and if the real spins do too, no such factor holds.", "For Cr, Mn, Fe and Ni, r²SCAN's couplings are usually too strong (judging by Alaei et al., arXiv:2504.15764). Classical spins order too low, which partly hides that in the temperature.", "The remaining notes are on the crystal's structure and ground state.", "In its magnetic order, a distortion strains the crystal by up to 1.9% and shifts atoms by up to 0.08 Å, which is averaged out in the structure that is given."]}, "run_times": {"this_property": ["r²SCAN single point (28 atoms, 36 k-points, spin-polarised, light settings): 25 s on 4 vCPUs (AMD EPYC).", "r²SCAN single point with exchange couplings (28 atoms, 64 k-points, spin-polarised): 26 min on 16 vCPUs (Intel Xeon).", "UppASD, classical Heisenberg Monte Carlo temperature scan with the model's ground state and spin waves (10 spins and 1,202 couplings per cell, supercells of some thousands of spins): 4.2 min on 2 vCPUs (AMD EPYC).", "Together these used 7.2 vCPU-hours."]}}